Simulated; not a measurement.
{"title": "The residual resistivity of W2N (fcc metal with ordered N in half of its octahedral holes) with H on sites of N, 3.1 for each 100 of all its sites, which is 9% of its N sites", "composition, at.%": {"W": 66.7, "N": 30.2, "H": 3.1}, "the perfect crystal": "W2N (fcc metal with ordered N in half of its octahedral holes), I4_1/amd (141)", "series": ["The residual resistivity of W2N (fcc metal with ordered N in half of its octahedral holes) with H on sites of N", "The residual resistivity of W2N (fcc metal with ordered N in half of its octahedral holes) with defects, about 3 for each 100 of all the crystal's sites", "The residual resistivity of nitrides with H on sites of N, about 3 for each 100 of all the crystal's sites"], "method": "The Kubo–Greenwood formula, summed by our own script on the levels and velocities of plane-wave PAW DFT in VASP 6.6.1, in r²SCAN, PBEsol and LDA, all on structures that PBEsol relaxed at 520 eV on 2×2×2 k-points. Each method has one self-consistent run on each cell, on 8 other inequivalent k-points, at 400 eV, with a Gaussian smearing of 0.1 eV and the PBE PAW datasets H, N and W. The runs have no spin, and no moments were tried. A periodic cell conducts perfectly by itself, so each one's conductivity, as a mean over directions, was summed with an added scattering rate η of 0.1 to 0.5 eV (a Lorentzian's half width), and fitted to 1/(ρ + aη) + cη. The result is the cells' mean ρ, and the extrapolation is our own. The atoms are at rest, so it leaves out phonons, as well as grain boundaries, surfaces, spin–orbit coupling and localisation beyond the cell.", "structures found by": "Three supercells of different shapes each had 128 W and 64 N sites. In each, 6 random N atoms were replaced by H. Each cell was shaken and relaxed on the learned potential PET-MAD, and PBEsol then relaxed its atoms and its cell. The disorder is frozen in, and wasn't annealed. We didn't calculate whether the crystal would hold so much, or would hold it in this form, so a real film may instead have other defects, clusters or a second phase.", "our tests": "We compared about 680 of our results with about 3 defects for each 100 sites, in PBEsol, with the dilute limit by another method and program, which they needn't match exactly. In hosts with ample carriers, about 530 defects with no spin gave a median of 0.99 times that limit, with four fifths between 0.78 and 1.22 times, and all between 0.3 and 2.5. Another 70 weak scatterers, whose limit is under 5 µΩ·cm, gave 0.8 to 2.3 times, and 34 that were run with spin 0.2 to 1.9. In semimetals and other hosts with few carriers, 46 gave 0.1 to 3.3 times. That leaves out the cases that we call unresolved and ten whose guests lay in another place, and no larger amount was compared. The functionals share these errors, so their spread is no bound on them.", "lab check": "This method narrowly passed its lab check on crystals. r²SCAN (or PBEsol, for three with moments) was off by a factor of 1.32 on average, where our limit for passing is 1.35, against the measured residual resistivities of 21 crystals with 2 to 26% of vacancies or solutes. It gave 0.6 to 1.3 times the measured value, but 3.5 times for one nitride whose perfect crystal is unstable. It put in the right order all ten pairs that differ only in amount, and whose measured values differ by over 20%. None had interstitials or exchanged atoms, and none was of NiAl, TiN, Ru, Mo, Rh or Ir.", "doubts": ["Some of these results are doubtful; see the notes after them."], "results": {"r²SCAN": {"the residual resistivity, in µΩ·cm": 35.8, "the same from each cell alone, µΩ·cm": [38.6, 29.9, 38.8], "the same from η of 0.2 to 0.6 eV, µΩ·cm": 39.9, "the same for the perfect crystal, which should give zero, µΩ·cm": 2.6, "states at the Fermi level, per eV and atom": 0.48, "the perfect crystal's states there": 0.56}, "PBEsol": {"the residual resistivity, in µΩ·cm": 34.4, "the same from each cell alone, µΩ·cm": [36.1, 29.3, 37.6], "the same from η of 0.2 to 0.6 eV, µΩ·cm": 39.0, "the same for the perfect crystal, which should give zero, µΩ·cm": 2.8, "states at the Fermi level, per eV and atom": 0.5, "the perfect crystal's states there": 0.6}, "LDA": {"the residual resistivity, in µΩ·cm": 34.3, "the same from each cell alone, µΩ·cm": [35.8, 29.5, 37.7], "the same from η of 0.2 to 0.6 eV, µΩ·cm": 39.0, "the same for the perfect crystal, which should give zero, µΩ·cm": 2.8, "states at the Fermi level, per eV and atom": 0.5, "the perfect crystal's states there": 0.6}}, "the methods' range, as % of their mean": 4, "the resistivity over the number of defects for each 100 of all the sites, µΩ·cm": {"r²SCAN": 11, "PBEsol": 11, "LDA": 11}, "each element's rough share of the states at the Fermi level within the atoms' spheres, in r²SCAN, %": {"W": 94, "N": 6, "H": 0}, "the relaxed cells, in PBEsol": {"density, g/cm³": 17.9, "the perfect crystal's density, g/cm³": 17.8, "swelling over the perfect crystal with as many sites, % by volume (unsure by 0.5 points or more)": -0.6, "the largest principal strain of any cell against the perfect crystal, at equal volumes, % (unsure by up to 2 points)": 1.3, "rms move of the atoms from their sites, Å": 0.06, "shortest and typical distance from an atom of the first element to the nearest of the second, Å": {"H–H": [2.79, 4.78], "H–N": [2.88, 2.92], "H–W": [1.98, 1.98], "N–N": [2.76, 2.84], "N–W": [2.08, 2.1], "W–W": [2.67, 2.73]}}, "the first cell": {"vectors, Å": [[-6.334, -10.555, -3.983], [10.557, -6.335, -3.978], [2.112, -6.319, 11.91]], "atoms, Å": [["H", 2.1, -12.65, -1.98], ["H", 6.37, -19.01, 3.95], ["H", -2.1, -14.76, 3.97], ["H", -0.01, -6.33, 1.99], ["H", -0.04, -12.67, 7.93], ["H", -2.1, -12.66, -2.01], ["N", 2.12, -14.78, -4.03], ["N", 2.17, -18.99, 3.95], ["N", 2.12, -16.88, 5.96], ["N", 4.23, -16.89, -0.01], ["N", 4.23, -14.76, 1.96], ["N", 6.33, -14.79, -3.98], ["N", 6.33, -12.67, -1.98], ["N", 6.33, -16.88, 6.0], ["N", -4.23, -12.67, 0.02], ["N", 6.34, -16.9, -2.03], ["N", -2.11, -10.52, -4.04], ["N", -2.11, -8.46, -1.95], ["N", -2.11, -12.63, 5.9], ["N", -0.01, -12.67, 0.06], ["N", -0.01, -10.54, 1.91], ["N", 2.12, -10.56, -4.04], ["N", 2.09, -8.46, -1.99], ["N", 2.07, -14.75, 3.96], ["N", 2.12, -12.65, 5.9], ["N", 4.22, -12.67, 0.07], ["N", 4.21, -10.55, 1.98], ["N", 6.33, -10.59, -4.0], ["N", 6.33, -8.43, -2.0], ["N", 6.33, -14.8, 3.98], ["N", 6.35, -12.64, 5.95], ["N", 8.46, -12.7, 0.09], ["N", 8.45, -10.56, 1.96], ["N", -2.11, -10.62, 4.03], ["N", 8.45, -14.76, 1.96], ["N", -0.02, -8.46, -0.06], ["N", 0.01, -10.55, 9.99], ["N", 2.11, -10.53, 3.97], ["N", 2.1, -8.42, 5.92], ["N", 4.2, -8.45, -0.04], ["N", 4.18, -6.29, 1.97], ["N", 4.18, -12.65, 7.89], ["N", 2.11, -4.22, -1.96], ["N", 6.34, -10.53, 3.97], ["N", 6.32, -8.41, 5.86], ["N", 8.43, -8.46, 0.0], ["N", 2.11, -16.85, -2.04], ["N", 8.45, -12.67, 7.93], ["N", 6.33, -4.2, -1.95], ["N", 10.61, -10.54, 3.94], ["N", 4.22, -18.99, 1.91], ["N", -0.01, -4.23, -0.06], ["N", 0.03, -2.14, 2.0], ["N", 0.01, -8.47, 7.97], ["N", 10.58, -12.65, 6.02], ["N", 2.12, -6.32, 4.03], ["N", 2.11, -4.23, 5.9], ["N", 4.23, -4.21, -0.09], ["N", 4.24, -8.4, 7.99], ["N", -2.09, -16.88, 5.99], ["N", 0.0, -16.86, 0.02], ["N", 0.0, -14.74, 1.89], ["N", -4.2, -16.84, 7.91], ["N", 4.22, -14.77, -5.91], ["W", 2.11, -14.72, -1.92], ["W", 4.22, -14.75, -3.8], ["W", 4.22, -14.78, -0.15], ["W", 2.12, -14.79, 1.85], ["W", 2.12, -18.98, 6.06], ["W", 4.29, -18.99, 4.01], ["W", 2.12, -12.67, -3.99], ["W", 0.0, -12.66, -2.04], ["W", 4.24, -16.88, 2.1], ["W", 6.35, -16.84, 0.09], ["W", 6.34, -16.93, 3.89], ["W", 4.22, -16.9, 5.76], ["W", 6.34, -14.78, -1.87], ["W", -2.12, -8.42, 0.17], ["W", -2.1, -8.46, 3.83], ["W", 6.34, -14.78, 1.86], ["W", 4.23, -12.67, -5.96], ["W", -2.1, -12.66, 7.99], ["W", 6.34, -12.68, -4.11], ["W", 4.17, -12.67, -2.04], ["W", -4.21, -12.66, 2.13], ["W", -2.12, -12.65, -0.03], ["W", -2.1, -12.73, 3.82], ["W", 6.33, -19.01, 1.97], ["W", -2.11, -10.6, -1.94], ["W", 0.0, -10.59, -3.84], ["W", 0.0, -10.57, -0.19], ["W", -2.11, -10.55, 1.9], ["W", -2.1, -14.75, 5.95], ["W", -0.04, -14.77, 4.01], ["W", 0.0, -14.71, 7.85], ["W", -4.22, -8.41, -2.12], ["W", -0.02, -12.65, 2.16], ["W", 2.12, -12.65, 0.0], ["W", 2.1, -12.66, 3.8], ["W", 0.0, -12.66, 5.94], ["W", 2.1, -10.58, -1.93], ["W", 4.22, -10.56, -3.8], ["W", 4.21, -10.55, -0.14], ["W", 2.1, -10.55, 1.85], ["W", 2.1, -14.77, 6.07], ["W", 4.22, -14.78, 4.07], ["W", 4.22, -14.76, 7.81], ["W", -0.01, -8.45, -2.17], ["W", 4.21, -12.65, 2.16], ["W", 6.34, -12.67, 0.11], ["W", 6.34, -12.65, 3.85], ["W", 4.23, -12.67, 5.8], ["W", 6.33, -10.56, -1.88], ["W", 8.44, -10.57, -3.79], ["W", 8.45, -10.57, -0.14], ["W", 6.33, -10.55, 1.85], ["W", 6.33, -14.77, 6.07], ["W", 8.45, -14.77, 4.07], ["W", 6.34, -8.47, -4.11], ["W", 4.21, -8.46, -2.13], ["W", 8.45, -12.66, 2.18], ["W", 0.01, -6.34, 3.99], ["W", 10.55, -12.65, 3.91], ["W", 8.46, -12.67, 5.82], ["W", -2.1, -10.55, 6.13], ["W", -0.01, -10.51, 4.05], ["W", 0.0, -10.59, 7.87], ["W", 8.45, -16.94, 5.8], ["W", -0.01, -8.41, 2.05], ["W", 2.09, -8.4, 0.13], ["W", 2.09, -8.44, 3.81], ["W", 0.0, -8.46, 5.85], ["W", -2.12, -6.34, -1.99], ["W", 2.04, -12.66, 7.99], ["W", 0.0, -6.34, -0.01], ["W", 8.48, -12.68, -2.03], ["W", 2.08, -10.54, 6.08], ["W", 4.22, -10.52, 4.1], ["W", 4.23, -10.55, 7.84], ["W", 2.11, -10.55, 9.74], ["W", 4.22, -8.43, 2.07], ["W", 6.32, -8.43, 0.11], ["W", 6.31, -8.42, 3.78], ["W", 4.22, -8.41, 5.86], ["W", 2.11, -6.33, -1.9], ["W", 6.33, -12.64, 8.04], ["W", 4.19, -6.33, -0.14], ["W", 2.06, -6.34, 1.92], ["W", 6.33, -10.54, 6.08], ["W", 8.46, -10.55, 4.08], ["W", 8.45, -10.54, 7.83], ["W", 4.22, -4.22, -2.19], ["W", 8.46, -8.44, 2.1], ["W", 10.55, -8.44, 0.12], ["W", 4.22, -19.01, -0.19], ["W", 2.09, -18.97, 1.85], ["W", 6.34, -6.31, -1.86], ["W", 10.57, -12.66, 8.1], ["W", 8.45, -6.34, -0.15], ["W", 6.33, -6.32, 1.88], ["W", 10.6, -10.55, 6.06], ["W", -4.16, -14.76, 4.03], ["W", 6.35, -21.05, 3.89], ["W", 2.12, -14.78, -6.14], ["W", 0.0, -4.27, 2.05], ["W", 2.11, -4.22, 0.15], ["W", 2.11, -4.22, 3.78], ["W", 10.56, -10.54, 1.83], ["W", 10.57, -14.76, 6.08], ["W", 2.12, -8.44, 8.04], ["W", 0.01, -2.1, -0.1], ["W", 8.45, -8.45, -2.1], ["W", 2.13, -6.32, 6.14], ["W", 4.23, -6.33, 4.08], ["W", -2.11, -16.83, 3.88], ["W", 2.14, -6.31, 9.78], ["W", 4.22, -4.17, 2.02], ["W", 0.0, -14.7, -3.83], ["W", 0.0, -14.76, -0.22], ["W", -2.11, -14.78, 1.95], ["W", 4.21, -8.44, 10.08], ["W", 6.34, -8.43, 7.98], ["W", -2.11, -12.66, -4.01], ["W", -4.17, -12.66, -2.08], ["W", 0.0, -16.86, 2.12], ["W", 2.11, -16.88, 0.09], ["W", 2.12, -16.87, 3.84], ["W", 0.01, -16.86, 5.76], ["W", 4.22, -16.89, -5.87], ["W", -4.21, -10.57, -3.81], ["W", -4.2, -10.55, -0.17], ["W", 4.23, -16.9, -2.12]]}, "notes_on_the_results": {"doubts": ["In our other runs this crystal has imaginary harmonic phonons in PBEsol, though those hadn't converged with their meshes, and the perfect supercell's atoms moved little here. "]}, "run_times": ["relaxations with the learned potential PET-MAD, and not DFT, 4 runs (192 atoms): 22 to 29 s each on 4 vCPUs (Intel Xeon).", "PBEsol relaxation, in VASP, 4 runs (192 atoms): 1,816 to 3,530 s each on 32 vCPUs (AMD EPYC, Intel Xeon).", "r²SCAN single point with optical matrix elements, in VASP, 6 runs (192 atoms): 1,267 to 3,262 s each on 32 vCPUs (AMD EPYC).", "PBEsol single point with optical matrix elements, in VASP, 6 runs (192 atoms): 1,005 to 1,931 s each on 32 vCPUs (AMD EPYC, Intel Xeon).", "LDA single point with optical matrix elements, in VASP, 6 runs (192 atoms): 734 to 1,822 s each on 32 vCPUs (AMD EPYC, Intel Xeon)."]}